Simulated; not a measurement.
{"formula": "KNiPS4", "space_group": "P4_2/mnm", "property": "shifts of the vibrations at Γ with pressure", "method": {"name": "harmonic modes at Γ, from force constants by displacements in r²SCAN+rVV10, in cells with 2% less and more volume, with the shape and atoms relaxed", "program": "The DFT code, with our own scripts for the modes and their slopes", "known_error": "In our tests on 14 insulators without moments, half of 62 measured slopes, all under 10 cm⁻¹ per GPa, were met within 0.4, and nine in ten within 1.1."}, "notes": ["A Grüneisen parameter is −d ln ν/d ln V, and a slope is that times the frequency over the bulk modulus, both at zero pressure and 0 K.", "Under 50 cm⁻¹ neither a Grüneisen parameter nor a slope counts as a value, since a small error in the forces can change them much.", "In our tests, two codes' Grüneisen parameters differed by up to 0.15 for lines above 170 cm⁻¹, and mostly by up to 0.4 for those from 90 to 150, and none under 90 was compared. For a line near 90 cm⁻¹ that pressure softens fast, they were −5.9 and −4.4.", "Polar modes are taken at their transverse frequencies.", "The remaining notes are on the crystal's structure and ground state.", "The gap in r²SCAN+rVV10 is typically 20 to 30% too narrow, by our tests."], "structure": {"cell": {"a": 8.243, "c": 10.558}, "sites": [["K", "4d", 0, 0.5, 0.25], ["Ni", "2a", 0, 0, 0], ["Ni", "2b", 0, 0, 0.5], ["P", "4f", 0.2495, 0.2495, 0], ["S", "8i", 0.2337, 0.4969, 0], ["S", "8j", 0.1354, 0.1354, 0.1463]], "relaxed_in": "r²SCAN+rVV10", "starting_structure": "a calculated one from the Materials Project"}, "values": {"highest_mode_slope_cm-1_per_GPa": 5.0, "highest_mode_gruneisen_parameter": 0.15, "least_gruneisen_parameter_of_modes_from_50_cm-1": -0.21, "modes": [{"frequency_cm-1": 35, "symmetry": "Eu", "allowed_in": "infrared", "gruneisen_parameter": null, "slope_cm-1_per_GPa": null, "kinetic_energy_and_motion": "S 56%, Ni 27%"}, {"frequency_cm-1": 50, "symmetry": "Eg", "allowed_in": "Raman", "gruneisen_parameter": null, "slope_cm-1_per_GPa": null, "kinetic_energy_and_motion": "S 48%, K 45%"}, {"frequency_cm-1": 60, "symmetry": "B1u", "allowed_in": "neither Raman nor infrared", "gruneisen_parameter": 2.6, "slope_cm-1_per_GPa": 8.2, "kinetic_energy_and_motion": "S 53%, Ni 35%"}, {"frequency_cm-1": 62, "symmetry": "B1g", "allowed_in": "Raman", "gruneisen_parameter": 0.8, "slope_cm-1_per_GPa": 2.6, "kinetic_energy_and_motion": "S 75%, P 19%"}, {"frequency_cm-1": 67, "symmetry": "A2g", "allowed_in": "neither Raman nor infrared", "gruneisen_parameter": 0.9, "slope_cm-1_per_GPa": 3.1, "kinetic_energy_and_motion": "S 80%, P 20%"}, {"frequency_cm-1": 76, "symmetry": "Eu", "allowed_in": "infrared", "gruneisen_parameter": 0.7, "slope_cm-1_per_GPa": 2.8, "kinetic_energy_and_motion": "S 37%, Ni 33%, K 29%"}, {"frequency_cm-1": 79, "symmetry": "Eg", "allowed_in": "Raman", "gruneisen_parameter": 1.4, "slope_cm-1_per_GPa": 5.8, "kinetic_energy_and_motion": "S 58%, K 39%"}, {"frequency_cm-1": 81, "symmetry": "A2u", "allowed_in": "infrared", "gruneisen_parameter": 0.9, "slope_cm-1_per_GPa": 3.7, "kinetic_energy_and_motion": "S 47%, Ni 43%"}, {"frequency_cm-1": 81, "symmetry": "A1u", "allowed_in": "neither Raman nor infrared", "gruneisen_parameter": 1.3, "slope_cm-1_per_GPa": 5.5, "kinetic_energy_and_motion": "K 51%, S 49%"}, {"frequency_cm-1": 88, "symmetry": "Eg", "allowed_in": "Raman", "gruneisen_parameter": 2.3, "slope_cm-1_per_GPa": 10.6, "kinetic_energy_and_motion": "K 52%, S 41%"}, {"frequency_cm-1": 89, "symmetry": "B1u", "allowed_in": "neither Raman nor infrared", "gruneisen_parameter": 1.2, "slope_cm-1_per_GPa": 5.7, "kinetic_energy_and_motion": "Ni 57%, S 42%"}, {"frequency_cm-1": 100, "symmetry": "Eu", "allowed_in": "infrared", "gruneisen_parameter": 2.3, "slope_cm-1_per_GPa": 12.4, "kinetic_energy_and_motion": "K 76%, Ni 16%"}, {"frequency_cm-1": 106, "symmetry": "Eu", "allowed_in": "infrared", "gruneisen_parameter": 2.2, "slope_cm-1_per_GPa": 12.2, "kinetic_energy_and_motion": "K 71%, Ni 17%"}, {"frequency_cm-1": 109, "symmetry": "B2u", "allowed_in": "neither Raman nor infrared", "gruneisen_parameter": 1.2, "slope_cm-1_per_GPa": 7.0, "kinetic_energy_and_motion": "S 100%"}, {"frequency_cm-1": 121, "symmetry": "Eg", "allowed_in": "Raman", "gruneisen_parameter": 2.9, "slope_cm-1_per_GPa": 18.3, "kinetic_energy_and_motion": "K 53%, S 43%"}, {"frequency_cm-1": 123, "symmetry": "A1u", "allowed_in": "neither Raman nor infrared", "gruneisen_parameter": 1.3, "slope_cm-1_per_GPa": 8.2, "kinetic_energy_and_motion": "S 81%, K 19%"}, {"frequency_cm-1": 123, "symmetry": "A2u", "allowed_in": "infrared", "gruneisen_parameter": 1.7, "slope_cm-1_per_GPa": 10.9, "kinetic_energy_and_motion": "K 56%, Ni 43%"}, {"frequency_cm-1": 125, "symmetry": "B1g", "allowed_in": "Raman", "gruneisen_parameter": 2.6, "slope_cm-1_per_GPa": 17.1, "kinetic_energy_and_motion": "K 92%"}, {"frequency_cm-1": 137, "symmetry": "B2g", "allowed_in": "Raman", "gruneisen_parameter": 2.1, "slope_cm-1_per_GPa": 15.3, "kinetic_energy_and_motion": "K 99%"}, {"frequency_cm-1": 157, "symmetry": "Eg", "allowed_in": "Raman", "gruneisen_parameter": 1.5, "slope_cm-1_per_GPa": 12.2, "kinetic_energy_and_motion": "S 90%"}, {"frequency_cm-1": 158, "symmetry": "B2u", "allowed_in": "neither Raman nor infrared", "gruneisen_parameter": 1.0, "slope_cm-1_per_GPa": 8.5, "kinetic_energy_and_motion": "S 100%"}, {"frequency_cm-1": 162, "symmetry": "B1u", "allowed_in": "neither Raman nor infrared", "gruneisen_parameter": -0.1, "slope_cm-1_per_GPa": -0.8, "kinetic_energy_and_motion": "Ni 47%, S 44%"}, {"frequency_cm-1": 164, "symmetry": "Eu", "allowed_in": "infrared", "gruneisen_parameter": -0.1, "slope_cm-1_per_GPa": -0.5, "kinetic_energy_and_motion": "Ni 50%, S 38%"}, {"frequency_cm-1": 169, "symmetry": "Eu", "allowed_in": "infrared", "gruneisen_parameter": -0.2, "slope_cm-1_per_GPa": -1.6, "kinetic_energy_and_motion": "S 61%, Ni 38%"}, {"frequency_cm-1": 171, "symmetry": "A2u", "allowed_in": "infrared", "gruneisen_parameter": 0.65, "slope_cm-1_per_GPa": 5.9, "kinetic_energy_and_motion": "S 42%, Ni 31%, K 18%"}, {"frequency_cm-1": 173, "symmetry": "A1u", "allowed_in": "neither Raman nor infrared", "gruneisen_parameter": 1.97, "slope_cm-1_per_GPa": 18.0, "kinetic_energy_and_motion": "S 71%, K 29%"}, {"frequency_cm-1": 204, "symmetry": "A2g", "allowed_in": "neither Raman nor infrared", "gruneisen_parameter": 0.23, "slope_cm-1_per_GPa": 2.5, "kinetic_energy_and_motion": "S 82%, P 18%"}, {"frequency_cm-1": 207, "symmetry": "B1g", "allowed_in": "Raman", "gruneisen_parameter": 0.33, "slope_cm-1_per_GPa": 3.6, "kinetic_energy_and_motion": "S 80%, P 18%"}, {"frequency_cm-1": 207, "symmetry": "Eg", "allowed_in": "Raman", "gruneisen_parameter": 0.43, "slope_cm-1_per_GPa": 4.7, "kinetic_energy_and_motion": "S 82%, P 17%"}, {"frequency_cm-1": 214, "symmetry": "A1g", "allowed_in": "Raman", "gruneisen_parameter": 0.09, "slope_cm-1_per_GPa": 1.1, "kinetic_energy_and_motion": "S 66%, P 34%"}, {"frequency_cm-1": 216, "symmetry": "B2g", "allowed_in": "Raman", "gruneisen_parameter": 0.15, "slope_cm-1_per_GPa": 1.7, "kinetic_energy_and_motion": "S 67%, P 33%"}, {"frequency_cm-1": 248, "symmetry": "B1u", "allowed_in": "neither Raman nor infrared", "gruneisen_parameter": 0.11, "slope_cm-1_per_GPa": 1.4, "kinetic_energy_and_motion": "S 70%, P 19%"}, {"frequency_cm-1": 249, "symmetry": "Eu", "allowed_in": "infrared", "gruneisen_parameter": 0.15, "slope_cm-1_per_GPa": 2.0, "kinetic_energy_and_motion": "S 69%, P 20%"}, {"frequency_cm-1": 251, "symmetry": "A2u", "allowed_in": "infrared", "gruneisen_parameter": 0.29, "slope_cm-1_per_GPa": 3.9, "kinetic_energy_and_motion": "S 69%, P 19%"}, {"frequency_cm-1": 267, "symmetry": "Eu", "allowed_in": "infrared", "gruneisen_parameter": -0.21, "slope_cm-1_per_GPa": -2.9, "kinetic_energy_and_motion": "S 71%, P 23%"}, {"frequency_cm-1": 274, "symmetry": "Eg", "allowed_in": "Raman", "gruneisen_parameter": 0.19, "slope_cm-1_per_GPa": 2.8, "kinetic_energy_and_motion": "S 98%"}, {"frequency_cm-1": 290, "symmetry": "B1g", "allowed_in": "Raman", "gruneisen_parameter": 0.56, "slope_cm-1_per_GPa": 8.7, "kinetic_energy_and_motion": "S 98%"}, {"frequency_cm-1": 291, "symmetry": "A2g", "allowed_in": "neither Raman nor infrared", "gruneisen_parameter": 0.52, "slope_cm-1_per_GPa": 8.0, "kinetic_energy_and_motion": "S 99%"}, {"frequency_cm-1": 314, "symmetry": "A1g", "allowed_in": "Raman", "gruneisen_parameter": 0.2, "slope_cm-1_per_GPa": 3.3, "kinetic_energy_and_motion": "S 98%"}, {"frequency_cm-1": 315, "symmetry": "B2g", "allowed_in": "Raman", "gruneisen_parameter": 0.25, "slope_cm-1_per_GPa": 4.2, "kinetic_energy_and_motion": "S 99%"}, {"frequency_cm-1": 331, "symmetry": "A1g", "allowed_in": "Raman", "gruneisen_parameter": 0.37, "slope_cm-1_per_GPa": 6.5, "kinetic_energy_and_motion": "S 96%"}, {"frequency_cm-1": 334, "symmetry": "B2g", "allowed_in": "Raman", "gruneisen_parameter": 0.37, "slope_cm-1_per_GPa": 6.5, "kinetic_energy_and_motion": "S 96%"}, {"frequency_cm-1": 347, "symmetry": "A2u", "allowed_in": "infrared", "gruneisen_parameter": 0.25, "slope_cm-1_per_GPa": 4.6, "kinetic_energy_and_motion": "S 50%, Ni 49%"}, {"frequency_cm-1": 348, "symmetry": "B1u", "allowed_in": "neither Raman nor infrared", "gruneisen_parameter": 0.25, "slope_cm-1_per_GPa": 4.6, "kinetic_energy_and_motion": "S 50%, Ni 49%"}, {"frequency_cm-1": 355, "symmetry": "Eu", "allowed_in": "infrared", "gruneisen_parameter": 0.34, "slope_cm-1_per_GPa": 6.4, "kinetic_energy_and_motion": "Ni 66%, S 34%"}, {"frequency_cm-1": 360, "symmetry": "Eu", "allowed_in": "infrared", "gruneisen_parameter": 0.49, "slope_cm-1_per_GPa": 9.4, "kinetic_energy_and_motion": "S 50%, Ni 49%"}, {"frequency_cm-1": 366, "symmetry": "Eu", "allowed_in": "infrared", "gruneisen_parameter": 0.6, "slope_cm-1_per_GPa": 11.6, "kinetic_energy_and_motion": "Ni 63%, S 37%"}, {"frequency_cm-1": 424, "symmetry": "Eu", "allowed_in": "infrared", "gruneisen_parameter": 0.11, "slope_cm-1_per_GPa": 2.4, "kinetic_energy_and_motion": "S 100%"}, {"frequency_cm-1": 434, "symmetry": "B2g", "allowed_in": "Raman", "gruneisen_parameter": 0.11, "slope_cm-1_per_GPa": 2.5, "kinetic_energy_and_motion": "S 100%"}, {"frequency_cm-1": 435, "symmetry": "A1g", "allowed_in": "Raman", "gruneisen_parameter": 0.13, "slope_cm-1_per_GPa": 3.0, "kinetic_energy_and_motion": "S 100%"}, {"frequency_cm-1": 552, "symmetry": "A2g", "allowed_in": "neither Raman nor infrared", "gruneisen_parameter": 0.12, "slope_cm-1_per_GPa": 3.5, "kinetic_energy_and_motion": "P 61%, S 39%; stretches P–S"}, {"frequency_cm-1": 553, "symmetry": "B1g", "allowed_in": "Raman", "gruneisen_parameter": 0.13, "slope_cm-1_per_GPa": 3.9, "kinetic_energy_and_motion": "P 61%, S 39%; stretches P–S"}, {"frequency_cm-1": 558, "symmetry": "Eg", "allowed_in": "Raman", "gruneisen_parameter": 0.22, "slope_cm-1_per_GPa": 6.5, "kinetic_energy_and_motion": "P 61%, S 39%; stretches P–S"}, {"frequency_cm-1": 560, "symmetry": "Eu", "allowed_in": "infrared", "gruneisen_parameter": 0.13, "slope_cm-1_per_GPa": 3.7, "kinetic_energy_and_motion": "P 58%, S 41%; stretches P–S"}, {"frequency_cm-1": 567, "symmetry": "A2u", "allowed_in": "infrared", "gruneisen_parameter": 0.23, "slope_cm-1_per_GPa": 6.8, "kinetic_energy_and_motion": "P 57%, S 41%; stretches P–S"}, {"frequency_cm-1": 572, "symmetry": "B1u", "allowed_in": "neither Raman nor infrared", "gruneisen_parameter": 0.23, "slope_cm-1_per_GPa": 6.8, "kinetic_energy_and_motion": "P 58%, S 41%; stretches P–S"}, {"frequency_cm-1": 596, "symmetry": "Eu", "allowed_in": "infrared", "gruneisen_parameter": 0.12, "slope_cm-1_per_GPa": 3.9, "kinetic_energy_and_motion": "P 60%, S 39%; stretches P–S"}, {"frequency_cm-1": 605, "symmetry": "A1g", "allowed_in": "Raman", "gruneisen_parameter": 0.1, "slope_cm-1_per_GPa": 3.2, "kinetic_energy_and_motion": "P 61%, S 39%; stretches P–S"}, {"frequency_cm-1": 619, "symmetry": "B2g", "allowed_in": "Raman", "gruneisen_parameter": 0.15, "slope_cm-1_per_GPa": 5.0, "kinetic_energy_and_motion": "P 62%, S 38%; stretches P–S"}], "bulk_modulus_GPa": 19, "percent_change_of_axes_for_1_percent_of_volume": {"a": 0.17, "c": 0.65}}, "ground_state": {"method": "r²SCAN+rVV10", "program": "dft", "energy_above_hull_meV_per_atom": 19, "magnetic_order": "none"}, "notes_on_the_results": {"notes": ["A separate calculation of its harmonic spectrum, by frozen waves, found no imaginary mode at its own wavevectors."]}, "run_times": {"this_property": ["r²SCAN+rVV10 relaxation in a fixed cell, 5 runs (28 atoms, 64 k-points): from 14 s (1 step) to 30 s (4 steps) on 16 vCPUs (AMD EPYC), summing to 1.9 min.", "r²SCAN+rVV10 finite-difference Γ-point phonons with their ground state, 4 runs (28 atoms): from 6.0 min (36 k-points) to 29 min (150 k-points) on 16 vCPUs (Intel Xeon), summing to 68 min.", "Together these used 19 vCPU-hours."]}}